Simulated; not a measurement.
{"formula": "P2S7", "space_group": "P2_1/c", "property": "point defect", "of": {"defect": "Se on S's site", "site": ["S", "4e", 0.0325, 0.6461, 0.8224]}, "method": {"name": "HSE06 supercell at one k-point, with the atoms held where r²SCAN+rVV10 left them after a search in PBEsol, and corrected for its size", "program": "VASP 6.6.1, with our DFT code for the band gap and the permittivities, and pydefect 0.10.1 for the correction"}, "notes": ["An electron that might trap itself beside it wasn't sought. Only the nearest neighbours are listed, so longer bonds may be left out.", "The remaining notes are on the crystal's structure and ground state.", "The gap in r²SCAN+rVV10 is typically 20 to 30% too narrow, by our tests."], "caution": "Some of these results are doubtful; see the notes after them.", "values": {"host_band_gap_eV": 2.96, "stable_charges": [0], "further_charges_may_be_stable": true, "transition_levels": []}, "structure": {"cell": {"a": 6.506, "b": 10.755, "c": 12.64, "beta": 93.64}, "sites": [["P", "4e", 0.02, 0.1824, 0.1005], ["P", "4e", 0.3432, 0.7059, 0.8197], ["S", "4e", 0.0325, 0.6461, 0.8224], ["S", "4e", 0.0766, 0.2204, 0.9414], ["S", "4e", 0.1533, 0.6571, 0.1058], ["S", "4e", 0.2336, 0.0708, 0.1548], ["S", "4e", 0.2875, 0.6205, 0.3942], ["S", "4e", 0.404, 0.7404, 0.6605], ["S", "4e", 0.4476, 0.0969, 0.6187]], "relaxed_in": "r²SCAN+rVV10", "starting_structure": "a calculated one from the Materials Project"}, "ground_state": {"method": "r²SCAN+rVV10", "program": "our DFT code", "energy_above_hull_meV_per_atom": 0, "magnetic_order": "none"}, "notes_on_the_results": {"notes": ["Charges from +2 to −2 were calculated, in a supercell of 72 atoms whose images lie 12.6 Å apart. There, at one mean-value k-point, away from Γ, VASP relaxed 18 defect structures with PBEsol, and then, with r²SCAN+rVV10, the best at each charge that the defect held. A relaxation stops, often at its first step in the second functional, once it is predicted to gain under 4 meV more in the first or 8 meV in the second, and that gain is counted. One that runs out of steps may have up to 50 meV left. The size correction (after Kumagai and Oba) uses a static permittivity of 4.6 to 6.9 by axis. Of three sites it is on the one that is lowest at a charge of 0, by 0.05 and 0.12 eV in PBEsol. Its other charges were started only there, and on another site its levels may differ. Of the seven sites that S has, only three were calculated.", "VASP then ran HSE06 on three of the defect's structures and on the perfect cell, with the atoms held. Those are the states that were stable in r²SCAN or might become so, and the hybrid hasn't tested any other charge. The valence-band top is the perfect cell's highest level, moved by r²SCAN's step from its k-point to the true top, and the gap of 3.0 eV is HSE06's by our DFT code.", "The study in r²SCAN has these doubts. At a charge of −1, but for the move of the conduction-band bottom to HSE06's, electrons are bound hardly more deeply than in the perfect crystal, if at all, and may lie on the host. So that charge isn't counted. Whether a charge more negative than 0 is stable isn't known, since that turns on an energy that this method can't give. The hybrid ran only on its structures, so a level beside a charge of −1 isn't settled here either.", "The defect is neutral at every Fermi level, with no level found in the gap. No positive state was found to be stable in the gap. No negative state was found to be stable in the gap (though the crossing (0/−1) lies only 0.22 eV inside the conduction band).", "Counting from the valence-band top, the study from r²SCAN+rVV10's energies, in the same gap, has (0/−1) at 2.94 eV. Not all of that study's levels are settled.", "At a charge of 0, it has 2 P at 2.27 to 2.30 Å, where S had 2 P at 2.12 Å.", "HSE06 often makes so wide a gap too narrow, by a few tenths of an eV or, in the widest, by over 2 eV, so levels may lie further from one edge or both than is given, and one just inside the true gap may be missed."], "on_the_method": {"known_error": "This sort of defect wasn't checked systematically, but donors' levels deeper than 0.1 eV were 0.3 eV from measured ones on average, and anion vacancies' 0.5 eV."}}, "run_times": {"this_property": ["Our DFT code, r²SCAN single point (36 atoms, 12 k-points): 14 s on 4 vCPUs (AMD EPYC).", "Our DFT code, r²SCAN single point (36 atoms, 54 k-points): 11 s on 16 vCPUs (AMD EPYC).", "Our DFT code, r²SCAN single point with band energies, 3 runs (36 atoms, 12 k-points): from 10 s (bands at 9 k-points) to 25 s (bands at 61 k-points) on 16 vCPUs (AMD EPYC), summing to 51 s.", "Our DFT code, HSE06 single point with band energies (36 atoms, 8 k-points, bands at 2 k-points): 2.9 min on 32 vCPUs (AMD EPYC).", "Our DFT code, r²SCAN single point with band energies (36 atoms, 24 k-points, bands at 4 k-points): 12 s on 16 vCPUs (AMD EPYC).", "Our DFT code, r²SCAN DFPT Γ-point phonons, permittivity and Born charges with their ground state (36 atoms, 24 k-points, further k-points of its own for the field's response): 3.0 min on 16 vCPUs (AMD EPYC).", "pydefect, finite-size charge corrections, 17 runs: 2 to 3 s each on 4 vCPUs (AMD EPYC), summing to 47 s.", "Its runs, timed or not, include those on the perfect crystal, and the semilocal search for the defect's structures."]}}